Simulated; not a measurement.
{"material": "amorphous SiO₂/largely crystalline HfO₂ with an oxide layer of 50% Dy and 50% La, at 3.6×10¹⁴ cations/cm²", "family": "thinner and thicker dipole layers between amorphous silica and largely crystalline hafnia", "design": {"dopant": "La", "codopant": "Dy", "share": 50, "cations": 4}, "added_cations_1e14_per_cm2": {"Dy": 1.81, "La": 1.81}, "method": "Learned potentials made this structure. NEP89 quenched the two films, and PET-MAD relaxed them, and then, with every mass set to 25 u, melted the middle of the stack at 5000 K, held it at 3200 K for 4.5 ps, cooled it to 1400 K in 9 ps and then to 100 K, and relaxed it. r²SCAN in our DFT code at 500 eV (PAW, Γ point, dipole correction) then relaxed it for up to 12 steps, towards 0.12 eV/Å. Atoms tagged 0 stayed where the potentials put them, and those tagged 2 moved as one body. The undoped stacks' and crystalline oxides' values were calculated beforehand in our DFT code, with the same PAW files. A threshold shift is the vacuum step of a blank, which is the same stack with a layer of HfO₂, less this stack's. The learned potential is poor for open 4f shells, so it melted Y in place of Dy, and only the DFT relaxation tells the two apart. There Dy is trivalent, with its 4f electrons held in the core, so their levels are left out of the gap. The blank's layer has as many cations as this one. What HSE06 adds to the blank is taken from a blank with eight. No cell was tested for whether bonds still join the silica to the hafnia.", "check_against_measurements": "At this dose the method failed its check. With La, Al and Y, mean shifts from the blank were 0.165 V off, where predicting no shift gives 0.166, though the three came out in the measured order. From the stack with no layer, which wasn't the check's zero, they were 0.05 V off. The measured values were interpolated or scaled from other doses, and the other elements and quantities are unchecked at this one. Measured with Dy alone, in other stacks: about −0.25 V from a 1 nm cap, of which an unknown share reached the interface (Van Elshocht et al., Journal of Vacuum Science and Technology B 27, 209, 2009). Measured with La alone, in other stacks: −55 mV for each 10¹⁴/cm² (Suarez-Segovia et al., IEEE Electron Device Letters), and −0.35 V from a cap of unknown dose (Sato et al., VLSI Symposium 2008).", "limits": "There is no silicon channel, gate metal or fixed charge, and the layer was put at the interface by hand. The potentials have no explicit long-range electrostatics. PET-MAD's energies favour large dipoles more than r²SCAN's do, so it probably exaggerates differences between layers. The slab's free faces can set its gap. The melt's height is fixed by an assumed volume for each oxide, which the added thickness mostly repeats.", "note": "This is one small glass. Its step scatters from glass to glass by 0.6 to 1.2 V, depending on the layer, so only the mean of many is a prediction. A state's shares are as our DFT code divides it among the atoms, and another division would give other shares.", "caution": "Some of these results are doubtful; see the notes after them.", "zero_of_the_shifts": "The blank only adds HfO₂ to HfO₂, which should shift nothing, yet its vacuum step lies 0.21 ± 0.05 V from that of the stack with no layer, for an unknown cause. So the zero of these shifts is unsure by about that much, and those from the blank were mostly more negative than the measured ones.", "threshold_shift_of_all_cells_V": {"mean": -0.312, "standard_error": 0.072, "cells": 128, "mean_from_the_stack_with_no_layer": -0.099}, "r2SCAN": {"vacuum_step_hafnia_less_silica_eV": -2.31, "slab_gap_eV": 4.085, "highest_filled_state_shares": {"Si": 0.03, "O": 0.96, "Hf": 0.0, "Dy": 0.0, "La": 0.01}, "lowest_empty_state_shares": {"Si": 0.0, "O": 0.39, "Hf": 0.61, "Dy": 0.0, "La": 0.0}, "threshold_shift_V": 1.243, "largest_force_left_eV_per_angstrom": 0.723, "dopants": {"Dy": {"effective_coordination_number": 4.2, "oxygen_bond_angstrom": 2.239, "share_of_its_oxygens_on_Si": 0.75, "share_of_its_oxygens_on_Hf": 0.25}, "La": {"effective_coordination_number": 5.05, "oxygen_bond_angstrom": 2.407, "share_of_its_oxygens_on_Si": 0.56, "share_of_its_oxygens_on_Hf": 0.44}}, "Si_O_Si_bridges": 43, "oxygens_on_one_Si": 10, "O_O_bonds": 0}, "structure_from_the_learned_potentials": {"cell_angstrom": [10.5, 10.5, 28.0], "elements": "Si Si Si O O Si O Si O O O O O Si O Si O Si O O O Si O O Si O O O O O Si Si Si O Si Si O Si O O O O Si O Si O O O O O Si Si O O O Si Si O O O Si O O Si O O O O O O O O Hf O O O Hf O O O O O O O O O O O Hf Hf O O O O Hf O Hf Hf Hf Hf Hf O O O O Hf O Hf O Hf Hf O O O O Hf O O Hf O Hf Hf Hf O O Hf Hf O Hf Hf O O O O Hf O O O O O O O O O O Dy La O La O Dy O O O", "tags": "1000001001111010101000100000111111001100000110100011111111101111011010001222122122122221111112211121212112121222112111222112211122122121112212211111111111", "positions_angstrom": [[4.451, 6.858, 11.945], [4.351, 6.326, 8.935], [2.448, 8.462, 8.086], [2.838, 4.144, 6.246], [7.627, 9.33, 5.388], [5.653, 1.527, 7.835], [5.154, 0.724, 9.122], [7.677, 0.293, 6.082], [6.146, 0.677, 6.516], [0.487, 4.632, 13.891], [7.411, 9.812, 11.107], [3.861, 6.448, 10.472], [5.589, 7.983, 11.742], [7.079, 5.138, 6.188], [5.755, 10.181, 13.24], [1.261, 4.443, 6.496], [6.899, 4.189, 10.846], [0.442, 7.311, 6.436], [3.661, 10.077, 11.072], [1.574, 8.473, 6.702], [0.241, 3.421, 5.694], [9.214, 2.897, 6.011], [8.78, 5.091, 12.357], [8.537, 1.519, 5.352], [8.112, 7.9, 6.018], [5.745, 7.101, 8.776], [7.882, 7.853, 7.639], [10.353, 6.924, 7.887], [9.535, 4.12, 10.035], [9.682, 0.146, 12.161], [0.081, 7.584, 9.421], [8.967, 10.125, 10.766], [8.334, 4.924, 10.798], [0.453, 6.2, 10.228], [7.291, 6.694, 8.628], [4.309, 4.074, 6.924], [7.713, 8.297, 13.158], [8.82, 8.133, 14.275], [3.362, 9.729, 8.434], [4.557, 2.524, 7.237], [8.149, 4.062, 5.627], [8.451, 0.153, 7.5], [8.473, 1.536, 8.369], [9.599, 8.713, 10.138], [3.693, 0.264, 9.649], [7.405, 5.312, 7.78], [1.435, 8.442, 9.338], [3.285, 7.091, 8.0], [7.002, 2.208, 8.438], [9.685, 7.836, 5.584], [6.56, 9.138, 12.331], [9.42, 5.069, 13.832], [8.078, 6.368, 10.018], [3.302, 7.335, 12.998], [9.339, 0.945, 14.828], [10.254, 0.073, 13.696], [2.899, 2.8, 10.926], [9.04, 0.936, 9.787], [8.591, 4.215, 14.956], [4.376, 4.826, 8.359], [5.606, 4.043, 11.858], [5.178, 5.493, 12.475], [2.784, 2.187, 12.432], [0.57, 4.632, 9.692], [0.984, 4.418, 8.115], [2.808, 1.653, 9.764], [4.389, 3.482, 10.937], [9.368, 2.627, 7.609], [9.484, 6.635, 14.314], [7.318, 6.586, 5.454], [1.026, 5.926, 5.858], [5.529, 4.662, 5.999], [1.301, 9.769, 18.525], [3.818, 6.311, 20.826], [6.306, 1.064, 22.585], [3.819, 9.81, 20.828], [6.473, 2.918, 18.425], [6.348, 6.311, 20.628], [1.101, 6.307, 20.649], [5.211, 4.504, 18.907], [6.305, 4.562, 22.582], [3.506, 1.057, 22.646], [5.322, 1.144, 18.804], [8.746, 8.059, 22.648], [1.06, 4.557, 22.605], [6.306, 8.067, 22.578], [9.075, 2.804, 20.834], [10.205, 8.962, 14.026], [6.468, 9.764, 18.548], [3.915, 8.045, 17.447], [5.193, 8.008, 19.029], [10.46, 4.525, 18.931], [8.073, 2.701, 17.023], [6.348, 9.818, 20.624], [2.357, 6.308, 22.229], [7.67, 8.092, 18.608], [1.341, 6.314, 18.515], [9.172, 4.494, 17.275], [10.193, 1.056, 21.128], [9.488, 1.057, 16.957], [7.598, 9.809, 22.213], [2.673, 9.643, 16.902], [1.102, 9.809, 20.648], [3.128, 4.677, 15.102], [2.496, 4.639, 18.531], [2.357, 2.806, 22.228], [7.883, 0.381, 17.888], [10.19, 4.556, 21.131], [7.75, 4.482, 18.781], [7.598, 6.308, 22.215], [2.357, 9.808, 22.229], [9.075, 9.807, 20.832], [10.458, 8.005, 19.005], [2.472, 0.963, 18.661], [6.35, 2.807, 20.626], [1.44, 2.784, 18.502], [5.53, 3.217, 16.619], [10.458, 1.124, 18.884], [7.598, 2.805, 22.214], [3.506, 8.058, 22.645], [4.937, 4.56, 21.109], [3.879, 4.638, 16.95], [6.575, 6.242, 18.488], [1.102, 2.802, 20.646], [3.821, 2.809, 20.83], [9.194, 7.874, 17.315], [3.846, 0.835, 17.03], [5.162, 6.356, 17.032], [4.936, 8.062, 21.107], [4.938, 1.06, 21.108], [8.02, 6.157, 17.038], [1.061, 8.059, 22.606], [8.744, 4.555, 22.646], [2.487, 8.043, 18.884], [10.191, 8.058, 21.131], [0.017, 6.268, 16.955], [10.379, 9.704, 17.059], [0.189, 2.828, 16.851], [1.062, 1.06, 22.606], [8.748, 1.055, 22.647], [5.204, 9.673, 16.998], [9.076, 6.308, 20.836], [3.504, 4.56, 22.644], [2.636, 6.59, 16.788], [1.293, 0.487, 13.868], [3.602, 0.116, 13.088], [1.907, 2.716, 14.592], [3.798, 1.163, 15.108], [1.81, 6.513, 14.484], [6.038, 3.134, 13.126], [6.966, 2.677, 14.896], [8.274, 8.573, 15.712], [1.688, 3.867, 10.599], [2.901, 2.738, 17.008]]}, "structure_after_r2SCAN": {"cell_angstrom": [10.5, 10.5, 28.0], "elements": "Si Si Si O O Si O Si O O O O O Si O Si O Si O O O Si O O Si O O O O O Si Si Si O Si Si O Si O O O O Si O Si O O O O O Si Si O O O Si Si O O O Si O O Si O O O O O O O O Hf O O O Hf O O O O O O O O O O O Hf Hf O O O O Hf O Hf Hf Hf Hf Hf O O O O Hf O Hf O Hf Hf O O O O Hf O O Hf O Hf Hf Hf O O Hf Hf O Hf Hf O O O O Hf O O O O O O O O O O Dy La O La O Dy O O O", "tags": "1000001001111010101000100000111111001100000110100011111111101111011010001222122122122221111112211121212112121222112111222112211122122121112212211111111111", "positions_angstrom": [[4.43, 6.778, 11.965], [4.351, 6.326, 8.935], [2.448, 8.462, 8.086], [2.838, 4.144, 6.246], [7.627, 9.33, 5.388], [5.653, 1.527, 7.835], [5.159, 0.738, 9.128], [7.677, 0.293, 6.082], [6.146, 0.677, 6.516], [0.222, 4.052, 13.617], [7.419, 9.72, 10.933], [3.863, 6.47, 10.475], [5.402, 8.098, 11.95], [7.079, 5.138, 6.188], [6.186, 10.125, 13.254], [1.261, 4.443, 6.496], [6.643, 4.128, 10.58], [0.442, 7.311, 6.436], [3.699, 10.098, 11.032], [1.574, 8.473, 6.702], [0.241, 3.421, 5.694], [9.214, 2.897, 6.011], [8.485, 4.618, 12.178], [8.537, 1.519, 5.352], [8.112, 7.9, 6.018], [5.745, 7.101, 8.776], [7.882, 7.853, 7.639], [10.353, 6.924, 7.887], [9.391, 4.065, 9.855], [9.839, -0.237, 11.968], [0.107, 7.521, 9.393], [8.992, 10.009, 10.599], [8.133, 4.76, 10.624], [0.37, 6.13, 10.22], [7.291, 6.694, 8.628], [4.309, 4.074, 6.924], [7.801, 7.948, 12.742], [8.799, 7.608, 13.915], [3.362, 9.729, 8.434], [4.557, 2.524, 7.237], [8.149, 4.062, 5.627], [8.451, 0.153, 7.5], [8.473, 1.536, 8.369], [9.536, 8.617, 9.932], [3.686, 0.29, 9.614], [7.405, 5.312, 7.78], [1.471, 8.369, 9.374], [3.285, 7.091, 8.0], [7.002, 2.208, 8.438], [9.685, 7.836, 5.584], [6.721, 9.029, 12.217], [9.149, 4.467, 13.623], [7.982, 6.296, 10.047], [3.256, 7.243, 13.002], [9.68, 0.277, 14.539], [10.475, -0.61, 13.412], [2.714, 2.716, 10.848], [9.064, 0.919, 9.775], [8.37, 3.566, 14.703], [4.376, 4.826, 8.359], [5.462, 3.96, 11.709], [5.205, 5.431, 12.409], [2.499, 1.979, 12.248], [0.441, 4.575, 9.638], [0.984, 4.418, 8.115], [2.748, 1.633, 9.629], [4.124, 3.518, 10.934], [9.368, 2.627, 7.609], [9.284, 6.067, 14.046], [7.318, 6.586, 5.454], [1.026, 5.926, 5.858], [5.529, 4.662, 5.999], [1.169, 9.105, 18.086], [3.631, 5.609, 20.376], [6.118, 0.363, 22.135], [3.631, 9.108, 20.377], [6.27, 2.253, 18.001], [6.16, 5.609, 20.178], [0.913, 5.605, 20.199], [5.007, 3.844, 18.51], [6.117, 3.86, 22.132], [3.319, 0.355, 22.195], [5.145, 0.435, 18.343], [8.558, 7.357, 22.198], [0.873, 3.856, 22.155], [6.118, 7.365, 22.128], [8.887, 2.102, 20.383], [10.278, 8.275, 13.65], [6.292, 9.03, 18.104], [3.727, 7.375, 16.981], [4.991, 7.302, 18.576], [10.272, 3.849, 18.499], [7.797, 1.896, 16.601], [6.16, 9.116, 20.174], [2.17, 5.606, 21.778], [7.472, 7.366, 18.206], [1.121, 5.627, 18.069], [8.912, 3.775, 16.765], [10.005, 0.354, 20.678], [9.312, 0.367, 16.571], [7.411, 9.107, 21.763], [2.547, 9.049, 16.444], [0.914, 9.107, 20.197], [2.888, 4.062, 14.683], [2.306, 3.951, 18.055], [2.169, 2.104, 21.778], [7.773, -0.469, 17.485], [10.002, 3.854, 20.681], [7.542, 3.794, 18.307], [7.411, 5.607, 21.765], [2.17, 9.106, 21.779], [8.887, 9.105, 20.381], [10.266, 7.29, 18.569], [2.313, 0.316, 18.267], [6.162, 2.105, 20.175], [1.231, 2.125, 18.062], [5.247, 2.582, 16.296], [10.286, 0.438, 18.448], [7.41, 2.103, 21.764], [3.318, 7.356, 22.194], [4.749, 3.858, 20.659], [3.671, 3.96, 16.495], [6.357, 5.549, 18.029], [0.915, 2.1, 20.196], [3.633, 2.107, 20.379], [8.995, 7.191, 16.917], [3.739, 0.202, 16.662], [4.93, 5.664, 16.581], [4.748, 7.36, 20.657], [4.75, 0.358, 20.658], [7.799, 5.513, 16.601], [0.874, 7.358, 22.155], [8.557, 3.853, 22.196], [2.306, 7.378, 18.429], [10.003, 7.356, 20.68], [-0.198, 5.571, 16.517], [10.261, 8.996, 16.665], [-0.056, 2.187, 16.47], [0.874, 0.358, 22.155], [8.56, 0.353, 22.197], [5.054, 8.96, 16.537], [8.888, 5.606, 20.386], [3.317, 3.858, 22.193], [2.39, 5.969, 16.346], [1.534, -0.297, 13.572], [3.678, -0.781, 13.036], [1.584, 2.118, 14.225], [4.186, 0.623, 14.749], [1.551, 5.921, 14.146], [5.879, 2.946, 12.868], [6.204, 1.651, 14.437], [8.189, 8.07, 15.314], [1.499, 3.78, 10.556], [2.64, 2.014, 16.498]]}, "notes_on_the_results": {"known_limit": "Where our DFT code holds a lanthanide's 4f shell in the core, it uses pslibrary's PAW files with an added f projector. That projector was set by agreement with VASP, so a repeat in VASP isn't wholly independent. "}, "run_times": ["melt and quench of 2 cells with the learned potential PET-MAD, 64 runs (154 atoms): 1,974 to 5,751 s each on 4 vCPUs (AMD EPYC, Intel Xeon).", "r²SCAN relaxation in our DFT code, 128 runs (154 atoms): 101 to 719 s each on 16 vCPUs (AMD EPYC, Intel Xeon).", "HSE06 single point in our DFT code, 4 runs (154 atoms): 476 to 935 s each on 16 vCPUs (AMD EPYC, Intel Xeon)."]}